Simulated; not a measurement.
{"series": "Decomposition of Ir(EtCp)(L) in the gas", "what_changes": "the ligand L", "about": "These values are gathered from the members' own records, and the series may have further members that aren't given here. A pair of members is compared in the methods that have both. The methods disagree on it if two put it in opposite orders, each by more than any stated margin, and it's otherwise too close to tell if one is within that margin. Signs are counted likewise. A percentage is null where the mean size is within the margin. Agreement between methods doesn't show that they're right.", "quantities": [{"quantity": "log10 of the forward rate per second of the first step of decomposition, or of a ceiling on it, at 300 °C", "methods_and_checks": ["Single points in Gaussian bases in the DFT code, on PBE0-D3(BJ) structures, for the single steps that a search with the learned potential OrbMol-v2 found likeliest. Saddles have transition-state theory's rates, and bonds that break without one a ceiling, from rejoining at every collision. The rates are for 10 Pa of the vapour in 100 Pa of N2, and are forward ones alone, so less is lost where the products rejoin. Surfaces, chains and routes of several steps aren't counted, and can be far faster. Against 5 measured rates of silanes' and aluminium alkyls' eliminations at high pressure, the rates were off by a mean factor of 18.1 in ωB97M-V, 19.8 in PBE0-D3(BJ) and 86.0 in r²SCAN-D4. As free-energy barriers, in ωB97M-V, 8 differences between them of over 0.2 eV (0.68 on average) were 29% off, and 100% had the right sign. So ωB97M-V missed our pass mark (tenfold, with differences under 50% off and 85% right in sign). No transition metal's rate was checked, nor the slowing at low pressure."], "members": [{"member": "Ir(EtCp)(chd)", "note": "In ωB97M-V at 300 °C the fastest is Ir(EtCp)(chd) → Ir(cyclo[C(CH2)CHCHCHCH])(chd) + CH3, which has only a ceiling. It's for single molecules, with no oligomer counted. Its own record has doubts.", "ωB97M-V": -12.1, "PBE0-D3(BJ)": -10.7, "r²SCAN-D4": -7.8, "ωB97M(2)": -12.3, "CCSD(T)": -11.6}, {"member": "Ir(EtCp)(cod)", "note": "In ωB97M-V at 300 °C the fastest is Ir(EtCp)(cod) → Ir(cyclo[C(CH2)CHCHCHCH])(cod) + CH3, which has only a ceiling. It's for single molecules, with no oligomer counted. Its own record has doubts.", "ωB97M-V": -12.0, "PBE0-D3(BJ)": -10.6, "r²SCAN-D4": -7.7, "ωB97M(2)": -12.2}], "agreement": {"margin": 0.5, "all methods": {"on_each_member's_sign": {"agree": 2, "disagree": 0}, "on_each_pair's_order": {"agree": 0, "disagree": 0, "too_close_to_tell": 1}}, "PBE0-D3(BJ) against ωB97M-V": {"on_each_member's_sign": {"agree": 2, "disagree": 0}, "on_each_pair's_order": {"agree": 0, "disagree": 0, "too_close_to_tell": 1}, "mean_difference": 1.4, "mean_absolute_difference_as_percent_of_the_mean_size": 11.6, "mean_absolute_difference_in_changes_between_members_as_percent_of_their_mean_size": null}, "r²SCAN-D4 against ωB97M-V": {"on_each_member's_sign": {"agree": 2, "disagree": 0}, "on_each_pair's_order": {"agree": 0, "disagree": 0, "too_close_to_tell": 1}, "mean_difference": 4.3, "mean_absolute_difference_as_percent_of_the_mean_size": 35.7, "mean_absolute_difference_in_changes_between_members_as_percent_of_their_mean_size": null}, "ωB97M(2) against ωB97M-V": {"on_each_member's_sign": {"agree": 2, "disagree": 0}, "on_each_pair's_order": {"agree": 0, "disagree": 0, "too_close_to_tell": 1}, "mean_difference": -0.2, "mean_absolute_difference_as_percent_of_the_mean_size": 1.7, "mean_absolute_difference_in_changes_between_members_as_percent_of_their_mean_size": null}}}]}